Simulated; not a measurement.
{"formula": "Na3Bi2UTe6", "space_group": "C2/m", "property": "Bader charges", "method": {"name": "r²SCAN+rVV10, with Bader's analysis of the density", "program": "our DFT code", "known_error": "In our tests on over 100 crystals, our DFT code's and VASP's mean charges of an element differed by 0.01 e in the median, and by about 0.3 e at most, in perchlorates, where our DFT code's match a calculation with all the electrons."}, "notes": ["A Bader charge is not an oxidation state: in a salt it's usually smaller, and in an alloy it also counts how the atoms share the space.", "Our own script averages the atoms' charges, and gives any maximum of the density on a bond between two like atoms of a non-metal or metalloid to those atoms.", "The values leave out spin–orbit coupling.", "The remaining notes are on the crystal's structure and ground state.", "A partly filled 5f shell has several states in r²SCAN, and a calculation can end in one that is up to 0.1 eV per atom above the lowest, with another gap and another ranking of the magnetic orders.", "The ground state's moments on uranium are the spins alone, without the orbital moments that spin–orbit coupling brings. The real moments on uranium, and their order, may be quite different, or they may vanish.", "The ground state's band edges weren't searched for again with spin–orbit coupling, so its gap with that may be too wide. The ground state's two gaps alone don't show whether spin–orbit coupling has inverted the bands.", "With moments on an open 5f shell, the gap in r²SCAN+rVV10 was typically one to two thirds of HSE06's in our tests, both without spin–orbit coupling, which may narrow them.", "With spin–orbit coupling a gap in r²SCAN+rVV10 is usually too narrow, unless the bands are inverted, so it needn't be nearer the real one than the gap without.", "r²SCAN+rVV10 can choose the wrong magnetic order, or give one to a crystal that really has none."], "values": {"mean_charges_e": {"Na": 0.85, "Bi": 0.89, "U": 1.72, "Te": -1.01}, "mean_basin_volumes_Å3": {"Na": 10.3, "Bi": 26.3, "U": 24.6, "Te": 47.2}}, "structure": {"cell": {"a": 7.788, "b": 13.492, "c": 7.884, "beta": 109.2}, "sites": [["Na", "2a", 0, 0, 0], ["Na", "4g", 0, 0.3306, 0], ["Bi", "4h", 0, 0.1665, 0.5], ["U", "2d", 0, 0.5, 0.5], ["Te", "4i", 0.2442, 0, 0.7426], ["Te", "8j", 0.2483, 0.3316, 0.7404]], "relaxed_in": "r²SCAN+rVV10", "starting_structure": "a calculated one from the Alexandria database"}, "ground_state": {"method": "r²SCAN+rVV10", "program": "our DFT code", "energy_above_hull_meV_per_atom": 8, "magnetic_order": "antiferromagnetic"}, "run_times": {"this_property": ["Our DFT code, r²SCAN+rVV10 single point with Bader charges (24 atoms, 64 k-points, spin-polarised): 48 min on 16 vCPUs (Intel Xeon)."]}}